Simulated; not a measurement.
{"formula": "Tl2PuCl6", "space_group": "P2_1/c", "property": "relaxed structure and formation energy", "method": {"name": "r²SCAN+U (U = 1 eV on Pu)", "program": "dft", "known_error": "On 18 oxides and halides of Np and Pu in our tests, each left out of the fit of its elements' energies, it missed measured formation enthalpies by 0.04 eV per atom on average, but, partly against estimated enthalpies, it put some halides 0.05 to 0.27 too low."}, "notes": ["A learned potential took the relaxation's first steps, and DFT finished it. No distortion of lower symmetry was looked for, except any that an order of spins or orbitals brings, so the crystal may be unstable against one.", "The values with spin–orbit coupling rest on a further run, with no atom moved and the spins started along c. All the others leave it out.", "The hull is built from a list of measured and predicted phases of these elements, in the same method. Most of those were relaxed by a learned potential and then loosely by DFT, which in a few left the potential's cell as it was.", "The energies of the metals with a U, and of O₂, F₂ and Cl₂, each have a shift that is fitted to measured formation enthalpies.", "The density takes Pu's mass number as 244.", "A label such as Cl1 counts that element's sites, in the structure's order.", "The formation energy is relative to hcp Tl, Pu's fitted energy and Cl₂'s fitted energy.", "The moments on plutonium are the spins alone, without the orbital moment, which opposes the spin and is usually as large or larger. The real moments on plutonium, and their order, may be quite different, or they may vanish.", "Plutonium has no stable isotope, so this crystal is radioactive.", "The formation energy isn't corrected for spin–orbit coupling.", "In our tests on NpO₂ and PuO₂, the gap in r²SCAN+U was 0.9 to 1.4 eV too narrow (against the measured gaps in McCleskey et al., J. Appl. Phys. 113, 013515, 2013).", "r²SCAN+U can choose the wrong magnetic order, or give one to a crystal that really has none."], "caution": "Some of these results are doubtful; see the notes after them.", "structure": {"cell": {"a": 7.048, "b": 8.277, "c": 11.923, "beta": 123.02}, "sites": [["Tl", "4e", 0.2744, 0.087, 0.7412], ["Pu", "2a", 0, 0, 0], ["Cl", "4e", 0.157, 0.0371, 0.2528], ["Cl", "4e", 0.2118, 0.7253, 0.0447], ["Cl", "4e", 0.3486, 0.1654, 0.0415]], "relaxed_in": "r²SCAN+U (U = 1 eV on Pu)", "before_relaxation": {"source": "a guess, made by putting other elements into another crystal's structure, and relaxing or resizing it with learned potentials", "space_group": "P2_1/c", "cell": {"a": 7.361, "b": 8.106, "c": 12.36, "beta": 123.83}, "sites": [["Tl", "4e", 0.2782, 0.0869, 0.7525], ["Pu", "2a", 0, 0, 0], ["Cl", "4e", 0.1273, 0.0408, 0.2407], ["Cl", "4e", 0.2198, 0.7265, 0.0619], ["Cl", "4e", 0.3372, 0.1643, 0.0418]]}}, "values": {"formation_energy_eV_per_atom": -1.707, "energy_above_hull_meV_per_atom": 0, "band_gap_eV": 1.5, "gap_is_direct": false, "least_direct_gap_eV": 1.51, "density_g_per_cm3": 4.93, "volume_Å3_per_atom": 32.41, "magnetic_order": "ferromagnetic", "kind_of_order_is_decided_in_this_method": false, "net_moment_μB_per_formula_unit": 4.0, "band_gap_with_spin_orbit_eV": 1.53, "dimensions_of_bonding": 3, "is_polar": false, "nearest_neighbours_Å": {"Pu–Cl": 2.6, "Tl–Cl": 3.24}, "neighbours": {"Tl": "8 Cl at 3.24 to 3.46 Å [1 more Cl at 4.10 Å]", "Pu": "6 Cl (2 at 2.60 and 4 at 2.61 Å) [PuCl₆ octahedron]", "Cl1": "1 Pu at 2.60 Å and 2 Tl at 3.24 and 3.25 Å", "Cl2": "1 Pu at 2.61 Å and 3 Tl (1 at 3.35 and 2 at 3.46 Å)", "Cl3": "1 Pu at 2.61 Å and 3 Tl (1 at 3.26 and 2 at 3.39 Å)"}, "lowest_mixture_of_other_formulas": [{"formula": "Tl2PuCl5", "space_group": "Pnma", "share_of_atoms": 0.667, "formation_energy_eV_per_atom": -1.865, "structure_is_from": "Alexandria"}, {"formula": "TlCl3", "space_group": "C2/m", "share_of_atoms": 0.222, "formation_energy_eV_per_atom": -0.859, "structure_is_from": "the Materials Project"}, {"formula": "PuCl3", "space_group": "P6_3/m", "share_of_atoms": 0.111, "formation_energy_eV_per_atom": -2.461, "structure_is_from": "the Materials Project"}], "energy_above_that_mixture_meV_per_atom": 0}, "notes_on_the_results": {"notes": ["Through its 8 Cl, Tl shares a face with 1 Pu, edges with 4 Tl and 2 Pu, and corners with 6 Tl and 1 Pu. Through its 6 Cl, Pu shares faces with 2 Tl, edges with 4 Tl, and corners with 2 Tl.", "Another structure of this formula, one from OQMD in space group P4_2/mnm, lies 34 meV per atom above the crystal.", "The magnetic order is undecided, since the lowest states are too close to rank with confidence. The spins lie 7.0 Å or more apart and hardly couple, so they would be paramagnetic at all but the lowest temperatures.", "The gap depends on the order: in r²SCAN+U and on the same k-points, another state, with opposed spins and no net moment, has a gap that is 0.06 eV wider.", "Occupations of the f shells' natural orbitals, out of 1 for each spin, with U = 1 eV on Pu: Pu, majority 0.99 × 4, 0.19 × 2, 0.09 and minority 0.12 × 2, 0.10, 0.04, 0.03 × 2, 0.00. These 5f orbitals are found without spin–orbit coupling, which would mix them, so the real states are combinations of them.", "The electrons with a U may settle in several states, and this is the lowest that a search found in this cell.", "The band gap is indirect, from a point near k = (0, 0.42, 0) to Γ. Both edges of the gap belong to the majority spin. The least direct gap within one spin lies at a point near k = (0, 0.42, 0). Here k is in the reciprocal axes of the conventional cell."]}, "run_times": {"relaxation_and_ground_state": ["The learned potential PET-OMat, first guess at the structure, which DFT may not use (18 atoms): 8 s on 4 vCPUs (Intel Xeon).", "r²SCAN+U single point, 4 runs (18 atoms, spin-polarised): from 52 s (12 k-points, light settings) to 3.1 min (18 k-points) on 4 vCPUs (Intel Xeon), summing to 7.0 min.", "r²SCAN+U single point, 9 runs (spin-polarised, light settings): from 18 s (18 atoms, 24 k-points) to 2.0 min (36 atoms, 12 k-points) on 16 vCPUs, summing to 7.9 min.", "r²SCAN+U search for the lowest filling of the orbitals, 2 runs (18 atoms, 4 k-points, spin-polarised, light settings): 63 s to 5.0 min each on 4 vCPUs (Intel Xeon).", "r²SCAN+U relaxation, 4 runs (spin-polarised): from 2.8 min (18 atoms, 72 k-points, 2 steps) to 6.6 min (36 atoms, 40 k-points, 2 steps) on 16 vCPUs, summing to 17 min.", "r²SCAN+U single point with band energies, 4 runs (18 atoms, spin-polarised): from 19 s (12 k-points, bands at 17 k-points) to 1.9 min (80 k-points, bands at 9 k-points) on 16 vCPUs, summing to 5.4 min.", "r²SCAN+U+SOC single point with band energies (18 atoms, 12 k-points, bands at 17 k-points): 4.4 min on 16 vCPUs (Intel Xeon).", "Together these used 10 vCPU-hours."]}}